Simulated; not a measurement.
{"formula": "TaNi5Pt6", "space_group": "Cmmm", "property": "electric field gradients and quadrupole couplings", "method": {"name": "r²SCAN", "program": "our DFT code", "known_error": "These runs use our DFT code's usual PAW data, as the ground state did."}, "notes": ["The gradients are for atoms at rest. Vzz is the tensor's principal value of largest size. A coupling is the size of eQVzz/h, for the isotope's tabulated quadrupole moment Q (Stone, IAEA, INDC(NDS)-0833, 2021). A site's number counts its element's sites in the structure's order.", "Spin–orbit coupling is left out, which can move the gradients at and beside Ta and Pt. In our tests it moved some heavy elements' by next to nothing, and Bi's in Bi₂Se₃ by over half.", "The gradients are those of the magnetic state, whose order, uneven filling of the orbitals or slight distortion can give a site a gradient or an asymmetry that the structure's symmetry forbids. Where it makes a site's atoms differ, the largest is given. An NQR line leaves out the hyperfine field of that order, which would split it.", "The remaining notes are on the crystal's structure and ground state.", "r²SCAN can give a metal moments that are too large, or that the real one lacks, and can choose the wrong order."], "caution": "Some of these results are doubtful; see the notes after them.", "structure": {"cell": {"a": 3.854, "b": 11.509, "c": 7.358}, "sites": [["Ta", "2a", 0, 0, 0], ["Ni", "2d", 0, 0, 0.5], ["Ni", "4i", 0, 0.3333, 0], ["Ni", "4j", 0, 0.3399, 0.5], ["Pt", "4l", 0, 0.5, 0.2497], ["Pt", "8n", 0, 0.1686, 0.2544]], "relaxed_in": "r²SCAN", "starting_structure": "a calculated one from the Open Quantum Materials Database"}, "values": {"sites": {"Ta": {"Vzz_1e21_V_per_m2": -8.09, "asymmetry": 0.71, "isotope": "181Ta", "quadrupole_coupling_size_MHz": 620, "highest_NQR_line_MHz": 126}, "Ni1": {"Vzz_1e21_V_per_m2": -7.3, "asymmetry": 0.91, "isotope": "61Ni", "quadrupole_coupling_size_MHz": 28.6, "highest_NQR_line_MHz": 16.2}, "Ni2": {"Vzz_1e21_V_per_m2": -2.08, "asymmetry": 0.16, "isotope": "61Ni", "quadrupole_coupling_size_MHz": 8.14, "highest_NQR_line_MHz": 4.09}, "Ni3": {"Vzz_1e21_V_per_m2": -3.43, "asymmetry": 0.15, "isotope": "61Ni", "quadrupole_coupling_size_MHz": 13.4, "highest_NQR_line_MHz": 6.75}, "Pt1": {"Vzz_1e21_V_per_m2": 9.4, "asymmetry": 0.27, "Vzz_axis": "along c"}, "Pt2": {"Vzz_1e21_V_per_m2": 8.51, "asymmetry": 0.09, "Vzz_axis": "at 50° to its shortest bond (to Ni)"}}}, "ground_state": {"method": "r²SCAN", "program": "our DFT code", "energy_above_hull_meV_per_atom": 6, "magnetic_order": "ferromagnetic"}, "notes_on_the_results": {"notes": ["By Löwdin's projections in our DFT code, Pt1's d orbitals hold 8.95 electrons, and dxy + dx²−y² − (dxz + dyz)/2 − dz² is −0.02, with z along the axis of Vzz; Pt2's d orbitals hold 8.99 electrons, and dxy + dx²−y² − (dxz + dyz)/2 − dz² is −0.04, with z along the axis of Vzz. These counts move charge from anions to cations, so they compare only between sites with like neighbours, and to about 0.03 electron. A positive imbalance makes Vzz more positive, but uneven p orbitals, which aren't counted, often outweigh it.", "The gradient at Pt1 and Pt2 is what is left of large parts that cancel.", "The gradient at Ni1, Ni2 and Ni3 is less sure than the known error says. In our repeats of gradients over 0.3 × 10²¹ V/m² that passed our other checks, our DFT code's and VASP's sizes differed by over a quarter at 17 of 48 sites of Ni, against 4% of the sites of most other elements.", "At Ta, Ni1, Ni2 and Ni3, a coarser mesh of k-points may change the gradient by up to a quarter, or by 0.04 × 10²¹ V/m² where it is small.", "We haven't compared a gradient at Pt1 and Pt2 with measurement, so the known error doesn't cover it.", "Where the asymmetry is near 1, Vzz's sign and axis say little."]}, "run_times": {"this_property": ["Our DFT code, r²SCAN single point with electric field gradients (12 atoms, 1,152 k-points, spin-polarised): 2.3 min on 16 vCPUs (Intel Xeon).", "Our DFT code, r²SCAN single point with electric field gradients on a coarser k-mesh as a check (12 atoms, 540 k-points, spin-polarised): 93 s on 16 vCPUs (Intel Xeon).", "Our DFT code, r²SCAN single point (12 atoms, 600 k-points, spin-polarised): 95 s on 16 vCPUs (AMD EPYC).", "Together these used 87 vCPU-minutes."]}}